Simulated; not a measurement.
{"formula": "K2Tl3InBr6", "space_group": "C2/m", "property": "relaxed structure and formation energy", "method": {"name": "r²SCAN+rVV10", "program": "our DFT code"}, "notes": ["A learned potential took the relaxation's first steps, and DFT finished it. No distortion of lower symmetry was looked for, except any that an order of spins or orbitals brings, so the crystal may be unstable against one.", "The values with spin–orbit coupling rest on a further run, with no atom moved. All the others leave it out. In our tests on six compounds, our DFT code and VASP differed by 0.01 eV per atom on average in the coupling's effect on the formation energy.", "The hull is built from a list of measured and predicted phases of these elements, in the same method. Most of those were relaxed by a learned potential and then loosely by DFT, which in a few left the potential's cell as it was.", "Without spin–orbit coupling, which lowers free atoms of Tl, Pb, Bi and Po, the cohesive energy is too high.", "A label such as Tl1 counts that element's sites, in the structure's order.", "The formation energy is relative to bcc K, hcp Tl, fcc In and solid Br₂.", "Our list of phases has no other structure of this formula, so none was compared.", "Without spin–orbit coupling, the gap in r²SCAN+rVV10 of a halide of Tl or Pb is typically about 10% too narrow.", "With spin–orbit coupling a gap in r²SCAN+rVV10 is usually too narrow, so it needn't be nearer the real one than the gap without."], "values": {"formation_energy_eV_per_atom": -1.23, "energy_above_hull_meV_per_atom": 31, "cohesive_energy_eV_per_atom": 2.93, "band_gap_eV": 2.37, "gap_is_direct": true, "least_direct_gap_eV": 2.37, "density_g_per_cm3": 5.01, "volume_Å3_per_atom": 35.54, "magnetic_order": "none", "formation_energy_with_spin_orbit_eV_per_atom": -1.185, "band_gap_with_spin_orbit_eV": 2.23, "least_direct_gap_with_spin_orbit_eV": 2.23, "dimensions_of_bonding": 3, "is_polar": false, "nearest_neighbours_Å": {"K–Br": 3.24, "In–Br": 3.28, "Tl–Br": 3.29}, "neighbours": {"K": "6 Br (1 at 3.24, 3 at 3.25 and 2 at 3.26 Å) [KBr₆ octahedron]", "Tl1 and Tl2": "6 Br at 3.29 to 3.33 Å [TlBr₆ octahedron]", "In": "6 Br (4 at 3.28 and 2 at 3.29 Å) [InBr₆ octahedron]", "Br1": "2 K at 3.25 Å, 3 Tl (1 at 3.29 and 2 at 3.33 Å) and 1 In at 3.29 Å", "Br2": "3 K (1 at 3.25 and 2 at 3.26 Å) and 3 Tl at 3.32 Å", "Br3": "1 K at 3.24 Å, 2 In at 3.28 Å and 3 Tl (2 at 3.30 and 1 at 3.33 Å)"}, "lowest_mixture_of_other_formulas": [{"formula": "TlBr", "space_group": "Pm-3m", "share_of_atoms": 0.5, "formation_energy_eV_per_atom": -0.954, "structure_is_from": "the Materials Project"}, {"formula": "KBr", "space_group": "Fm-3m", "share_of_atoms": 0.333, "formation_energy_eV_per_atom": -1.979, "structure_is_from": "the Materials Project"}, {"formula": "InBr", "space_group": "Cmcm", "share_of_atoms": 0.167, "formation_energy_eV_per_atom": -0.741, "structure_is_from": "the Materials Project"}], "energy_above_that_mixture_meV_per_atom": 31}, "structure": {"cell": {"a": 20.283, "b": 4.631, "c": 9.337, "beta": 103.44}, "sites": [["K", "4i", 0.3331, 0, 0.1658], ["Tl", "2a", 0, 0, 0], ["Tl", "4i", 0.3339, 0, 0.6663], ["In", "2c", 0, 0, 0.5], ["Br", "4i", 0.167, 0, 0.5897], ["Br", "4i", 0.1682, 0, 0.0806], ["Br", "4i", 0.4971, 0, 0.2504]], "relaxed_in": "r²SCAN+rVV10", "before_relaxation": {"source": "a calculated one from the Alexandria database", "space_group": "C2/m", "cell": {"a": 20.71, "b": 4.743, "c": 9.505, "beta": 103.32}, "sites": [["K", "4i", 0.3336, 0, 0.1681], ["Tl", "2a", 0, 0, 0], ["Tl", "4i", 0.3328, 0, 0.6682], ["In", "2c", 0, 0, 0.5], ["Br", "4i", 0.1664, 0, 0.5861], ["Br", "4i", 0.1679, 0, 0.0797], ["Br", "4i", 0.4983, 0, 0.2512]]}}, "notes_on_the_results": {"notes": ["Through its 6 Br, Tl1 shares edges with 6 Tl and 2 In, and corners with 4 In. Through its 6 Br, Tl2 shares edges with 6 Tl and 2 In, and a corner with 1 In. Through its 6 Br, In shares edges with 6 Tl and 2 In, and corners with 6 Tl. That count leaves out K.", "No moments survive from a start with parallel spins.", "The band gap is direct, at the zone-boundary point k = (0.5, 0.5, 0). The valence bands are as high at a point near k = (0, 0.5, 0), to within 0.01 eV. Here k is in the reciprocal axes of the conventional cell."], "on_the_method": {"known_error": "On compounds with a large volume per atom in our tests, it missed measured formation enthalpies by 0.06 eV per atom and volumes by 1.7% on average. Its competing phases and elements may have used any of our builds. Put on one zero, their energies agreed within 0.13 meV per atom in nine of ten, but about one magnetic run in fifty ended in another state."}}, "run_times": {"relaxation_and_ground_state": ["The learned potential PET-MAD, first guess at the structure, which DFT may not use (12 atoms): 15 s on 4 vCPUs (AMD EPYC).", "Our DFT code, r²SCAN+rVV10 single point, 2 runs (12 atoms): 7 s (15 k-points) and 17 s (25 k-points, spin-polarised) on 4 vCPUs (Intel Xeon).", "Our DFT code, r²SCAN+rVV10 relaxation, 2 runs (12 atoms): 10 s (25 k-points, 7 steps) and 18 s (96 k-points, 2 steps) on 16 vCPUs (Intel Xeon).", "Our DFT code, r²SCAN+rVV10 single point with band energies, 2 runs (12 atoms, 24 k-points): 9 s (bands at 41 k-points) and 25 s (bands at 75 k-points) on 16 vCPUs (Intel Xeon).", "Our DFT code, r²SCAN+rVV10 single point with band energies (12 atoms, 24 k-points, bands at 15 k-points): 18 s on 4 vCPUs (Intel Xeon).", "Our DFT code, r²SCAN+rVV10+SOC single point with band energies, 2 runs (12 atoms, 15 k-points): 9 s (bands at 10 k-points) and 14 s (with a search for the band edges over many further k-points) on 16 vCPUs (Intel Xeon).", "Together these used 26 vCPU-minutes."]}}